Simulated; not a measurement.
{"formula": "Rb4U3S10", "space_group": "Cmmm", "property": "electric field gradients and quadrupole couplings", "method": {"name": "r²SCAN+rVV10", "program": "dft", "known_error": "In our tests on 74 crystals, none a known magnet or with a U, 83 quadrupole couplings lay typically 10% from the measured ones, but small ones can be far off, and in four salts with nearly degenerate d orbitals Fe's Mössbauer splittings were mostly 1.6 to 3 times too large."}, "notes": ["The gradients are for atoms at rest. Vzz is the tensor's principal value of largest size. A coupling is the size of eQVzz/h, for the isotope's tabulated quadrupole moment Q (Stone, IAEA, INDC(NDS)-0833, 2021). A site's number counts its element's sites in the structure's order.", "Spin–orbit coupling is left out, which can move the gradients at and beside U. In our tests it moved some heavy elements' by next to nothing, and Bi's in Bi₂Se₃ by over half.", "The gradients are those of the magnetic state, whose order, uneven filling of the orbitals or slight distortion can give a site a gradient or an asymmetry that the structure's symmetry forbids. Where it makes a site's atoms differ, the largest is given. An NQR line leaves out the hyperfine field of that order, which would split it.", "The remaining notes are on the crystal's structure and ground state.", "A partly filled 5f shell has several states in r²SCAN, and a calculation can end in one that is up to 0.1 eV per atom above the lowest, with another gap and another ranking of the magnetic orders. An order of the 5f electrons can distort a crystal far more here than it really does: in our tests it strained a cubic one by 3.5%.", "The ground state's moments on uranium are the spins alone, without the orbital moments that spin–orbit coupling brings. The real moments on uranium, and their order, may be quite different, or they may vanish.", "r²SCAN puts the filled 5f levels of uranium too high and the empty ones too low, so the real gap may be much wider than r²SCAN's.", "r²SCAN+rVV10 can choose the wrong magnetic order, or give one to a crystal that really has none."], "caution": "Some of these results are doubtful; see the notes after them.", "structure": {"cell": {"a": 7.326, "b": 36.989, "c": 7.327}, "sites": [["Rb", "4i", 0, 0.2968, 0], ["Rb", "4i", 0, 0.431, 0], ["Rb", "4j", 0, 0.069, 0.5], ["Rb", "4j", 0, 0.2031, 0.5], ["U", "2a", 0, 0, 0], ["U", "2c", 0.5, 0, 0.5], ["U", "4i", 0, 0.1401, 0], ["U", "4j", 0, 0.3592, 0.5], ["S", "4i", 0, 0.0704, 0], ["S", "4i", 0, 0.2059, 0], ["S", "4j", 0, 0.2928, 0.5], ["S", "4j", 0, 0.4301, 0.5], ["S", "8o", 0.2495, 0, 0.2495], ["S", "16r", 0.2464, 0.1381, 0.2462]], "relaxed_in": "r²SCAN+rVV10", "starting_structure": "a calculated one from the Alexandria database"}, "values": {"sites": {"Rb1": {"Vzz_1e21_V_per_m2": 0.56, "asymmetry": 0.8, "Vzz_axis": "along a (towards a neighbouring S)", "isotope": "87Rb", "quadrupole_coupling_size_MHz": 1.81, "highest_NQR_line_MHz": 0.997}, "Rb2": {"Vzz_1e21_V_per_m2": -0.099, "asymmetry": 0.78, "Vzz_axis": "along c (towards a neighbouring S)", "isotope": "87Rb", "quadrupole_coupling_size_MHz": 0.319, "highest_NQR_line_MHz": 0.175}, "Rb3": {"Vzz_1e21_V_per_m2": -0.099, "asymmetry": 0.83, "Vzz_axis": "along a (towards a neighbouring S)", "isotope": "87Rb", "quadrupole_coupling_size_MHz": 0.32, "highest_NQR_line_MHz": 0.178}, "Rb4": {"Vzz_1e21_V_per_m2": -1.1, "asymmetry": 0.55, "Vzz_axis": "along b (towards a neighbouring S)", "isotope": "87Rb", "quadrupole_coupling_size_MHz": 3.56, "highest_NQR_line_MHz": 1.87}, "U1": {"Vzz_1e21_V_per_m2": null}, "U2": {"Vzz_1e21_V_per_m2": null}, "U3": {"Vzz_1e21_V_per_m2": null}, "U4": {"Vzz_1e21_V_per_m2": null}, "S1": {"Vzz_1e21_V_per_m2": 1.32, "asymmetry": 0.0, "isotope": "33S", "quadrupole_coupling_size_MHz": 2.21, "highest_NQR_line_MHz": 1.1}, "S2": {"Vzz_1e21_V_per_m2": -2.1, "asymmetry": 0.01, "isotope": "33S", "quadrupole_coupling_size_MHz": 3.52, "highest_NQR_line_MHz": 1.76}, "S3": {"Vzz_1e21_V_per_m2": -2.58, "asymmetry": 0.02, "isotope": "33S", "quadrupole_coupling_size_MHz": 4.33, "highest_NQR_line_MHz": 2.17}, "S4": {"Vzz_1e21_V_per_m2": 0.81, "asymmetry": 0.0, "isotope": "33S", "quadrupole_coupling_size_MHz": 1.35, "highest_NQR_line_MHz": 0.676}, "S5": {"Vzz_1e21_V_per_m2": 0.132, "asymmetry": 0.54, "isotope": "33S", "quadrupole_coupling_size_MHz": 0.221, "highest_NQR_line_MHz": 0.116}, "S6": {"Vzz_1e21_V_per_m2": -0.9, "asymmetry": 0.98, "isotope": "33S", "quadrupole_coupling_size_MHz": 1.51, "highest_NQR_line_MHz": 0.868}}}, "ground_state": {"method": "r²SCAN+rVV10", "program": "dft", "energy_above_hull_meV_per_atom": null, "magnetic_order": "ferrimagnetic", "kind_of_order_is_decided_in_this_method": false}, "notes_on_the_results": {"notes": ["In 10²¹ V/m², Vzz comes out as +5.14 (asymmetry 0.01) at U1, −0.54 (asymmetry 0.07) at U2, −4.84 (asymmetry 0.01) at U3 and −13.9 (asymmetry 0.01) at U4. That isn't given as a value, since the f shell may be partly filled, and this calculation can't be relied on for which of its orbitals are filled.", "Where the asymmetry is near 1, Vzz's sign and axis say little.", "The remaining notes are on the crystal's structure and ground state.", "The crystal's structure is within 0.1 Å of space group I4/mmm.", "The crystal's relaxation began in space group I4/mmm with 17 atoms in the primitive cell, and didn't keep that symmetry.", "The magnetic order is undecided, since the lowest states are too close to rank with confidence.", "The f electrons can settle in several states here, and a plain start needn't reach the lowest. So after a first relaxation and search of the magnetic orders, the DFT code searched for it, on coarse settings and with no symmetry imposed. The r²SCAN+rVV10 structure and order were then found again, starting from that search's orbitals. A lower state may still exist, as in a larger cell. The crystal isn't compared with competing phases, since their orbitals weren't searched in that way. The ground state wasn't run with spin–orbit coupling, since such a run can't be started from chosen orbitals here."]}, "run_times": {"this_property": ["r²SCAN+rVV10 single point with electric field gradients (34 atoms, 48 k-points, spin-polarised): 3.6 min on 16 vCPUs (Intel Xeon)."]}}